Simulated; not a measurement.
{"formula": "ZnScGaO4", "space_group": "R3m", "property": "large polarons", "method": {"name": "r²SCAN, by Fröhlich's model and Feynman's solution of it, from the band masses, the Born charges and the vibrations at Γ", "program": "dft", "known_error": "In our tests on six simple semiconductors and halides, the electrons' coupling lay within 20% of the value that follows from measurements in five (listed by Devreese, arXiv:cond-mat/0004497) and was half of it in CuCl (whose measured phonon we took from memory), and holes, edges of d or f bands and compounds of Pb, Bi or Po weren't tested."}, "notes": ["Masses are in electron masses, at the polar phonons' energy from each band edge, and α is the Fröhlich coupling. The model leaves out short-range forces, which can trap a carrier whatever its α.", "Here k is in the reciprocal vectors of the cell that is given.", "The remaining notes are on the crystal's structure and ground state.", "The gap in r²SCAN is typically 20 to 30% too narrow, by our tests."], "caution": "Some of these results are doubtful; see the notes after them.", "values": {"electron_frohlich_coupling": 1.48, "electron_polaron_binding_meV": 111, "electron_polaron_mass_m_e": 0.48, "hole_frohlich_coupling": 4.54, "hole_polaron_binding_meV": 353, "hole_polaron_mass_m_e": null, "mean_longitudinal_polar_phonon_meV": 74}, "structure": {"cell": {"a": 3.271, "c": 25.517}, "sites": [["Zn", "3a", 0, 0, 0], ["Sc", "3a", 0, 0, 0.2169], ["Ga", "3a", 0, 0, 0.4347], ["O", "3a", 0, 0, 0.102], ["O", "3a", 0, 0, 0.3575], ["O", "3a", 0, 0, 0.5113], ["O", "3a", 0, 0, 0.9234]], "relaxed_in": "r²SCAN", "starting_structure": "a calculated one, made by putting other elements into a structure from the Materials Project or the Crystallography Open Database and relaxing it with the learned potential PET-OMat"}, "ground_state": {"method": "r²SCAN", "program": "dft", "energy_above_hull_meV_per_atom": 36, "magnetic_order": "none"}, "notes_on_the_results": {"notes": ["ε∞ is 4.04 and ε₀ is 14.5, and 1/ε∞ − 1/ε₀, as a mean over directions, is 0.178. The longitudinal polar modes that screen most lie between 55 and 86 meV.", "Electrons, at Γ: the conductivity mass is 0.37, and α uses ⟨√m⟩² = 0.37. Summed over the polar modes, α is 1.48, and with a mean phonon of 74 meV the length √(ħ/2mω) is 11.9 Å. The polaron is bound by 111 meV, and its mass is 0.48.", "Holes, at the zone-boundary point k = (0, 0, 1.5): the conductivity mass is 3.1, and α uses ⟨√m⟩² = 3.3, over 2 bands. Summed over the polar modes, α is 4.54, and with a mean phonon of 73 meV the length √(ħ/2mω) is 4.0 Å. The polaron is bound by 353 meV, and its mass is 25. With the band's anisotropy, the coupling is taken to add to the polaron's mass as α = 6.28 would in a round band. The bands' mixing, which is left out, would make the polaron heavier. By direction and band, the masses run from about 1.4 to 110 or more, so one mass stands for them only roughly. The polaron's mass counts as no value, since at so strong a coupling it rises steeply with any error in α, and the carrier may trap itself."]}, "run_times": {"this_property": ["r²SCAN DFPT Γ-point phonons, permittivity and Born charges with their ground state (7 atoms, 256 k-points, further k-points of its own for the field's response): 41 s on 4 vCPUs (Intel Xeon Platinum 8375C).", "r²SCAN single point with band energies, 2 runs (7 atoms, 121 k-points, bands at 56 k-points): 5 to 6 s each on 4 vCPUs (AMD EPYC).", "Together these used 3.5 vCPU-minutes."]}}